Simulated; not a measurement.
{"formula": "Ag3SeS", "space_group": "C2/m", "property": "orbital make-up of the electronic states", "method": {"name": "r²SCAN, with Löwdin's projections of the states", "program": "our DFT code", "known_error": "In our tests on 61 crystals, our DFT code and VASP agreed within 0.05 eV on a centre and 1 point on a share nine times in ten, but another choice of orbitals often changes a share by 10 to 60% of itself, and typically moves a centre by 0.1 eV, or by 0.3 for an early metal's d and 0.7 for a metal's p."}, "notes": ["Our DFT code projects the states on free atoms' orbitals, made orthogonal by Löwdin's method, and our own script averages over energy, so counts and shares are approximate.", "A shell's centre is the mean energy of the middle 80% of its filled states, over all its element's atoms, and its marks are the means around their 10% and 90% points. Its count includes its share of the bonds, so a formally empty shell has one too.", "Energies are from the Fermi level, and states are counted down to −12 eV, or −17 for Se 4p and S 3p. A shell may have gaps between its marks, so its centre is a mean and needn't be a level. Weight in a distant band can pull a mark far out, and the centre too.", "Densities of states are of both spins, and are converged to about 5%, except beside narrow peaks and in dips. Those at the Fermi level are averaged over about 0.1 eV, so beside a steep edge they take in its tail.", "The rest of the states lies in shells that aren't named, such as most elements' outer s, or in no orbital, as between the atoms. Most metals' empty p shells aren't projected on, so their neighbours' counts and shares take in part of that weight.", "These states are calculated without spin–orbit coupling, which would split Se 4p."], "values": {"filled_shells": {"Ag 4d": {"electrons_per_atom": 9.8, "centre_eV": -3.69, "lower_mark_eV": -5.0, "upper_mark_eV": -2.1}, "Se 4p": {"electrons_per_atom": 4.7, "centre_eV": -2.72, "lower_mark_eV": -5.2, "upper_mark_eV": -0.4}, "S 3p": {"electrons_per_atom": 4.9, "centre_eV": -2.93, "lower_mark_eV": -5.4, "upper_mark_eV": -0.5}}, "states_at_the_fermi_level_per_eV_per_atom": 0.33, "mean_states_per_eV_per_atom_in_ranges_from_the_fermi_level": {"−1.5 to 0 eV": 0.77, "−0.3 to 0 eV": 0.5, "0 to 0.3 eV": 0.28, "0 to 1.5 eV": 0.13}, "shares_at_the_fermi_level_percent": {"Se 4p": 40, "S 3p": 28, "Ag 4d": 27, "the rest": 5}, "states_at_the_fermi_level_per_eV_per_atom_of_its_element": {"Ag 4d": 0.15, "Se 4p": 0.67, "S 3p": 0.46}}, "structure": {"cell": {"a": 16.291, "b": 3.611, "c": 7.412, "beta": 93.54}, "sites": [["Ag", "4i", 0.0407, 0, 0.2433], ["Ag", "4i", 0.1413, 0, 0.583], ["Ag", "4i", 0.3532, 0, 0.9553], ["Se", "4i", 0.204, 0, 0.2702], ["S", "4i", 0.4321, 0, 0.2432]], "relaxed_in": "r²SCAN", "starting_structure": "a calculated one from the Alexandria database"}, "ground_state": {"method": "r²SCAN", "program": "our DFT code", "energy_above_hull_meV_per_atom": 90, "magnetic_order": "none"}, "notes_on_the_results": {"notes": ["Within 1.5 eV of the Fermi level the density of states, per eV and atom and averaged over about 0.1 eV, is highest (0.99) at −0.35 eV. Within 1.5 eV of the Fermi level it is lowest (0.004) at +1.35 eV."]}, "run_times": {"this_property": ["Our DFT code, r²SCAN single point with density of states (10 atoms, 500 k-points, 3,249-point k-mesh for the density of states): 1.8 min on 16 vCPUs (Intel Xeon)."]}}